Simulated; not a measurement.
{"material": "CaZr₀.₇₅Sn₀.₂₅O₃/KTa₀.₂₅Nb₀.₇₅O₃ on SrTiO₃(001)", "family": "junctions of perovskite oxides", "design": {"substrate": "SrTiO3", "face": "001", "first": "CaZr0.75Sn0.25O3", "second": "KTa0.25Nb0.75O3"}, "junction": "CaZr₀.₇₅Sn₀.₂₅O₃/KTa₀.₂₅Nb₀.₇₅O₃ on SrTiO₃(001)", "structure": "perovskite", "substrate": "SrTiO₃", "face": "(001)", "method": {"program": "dft", "version": "0.2.0 for most permittivities and relaxations of superlattices", "settings": "PAW at 520 eV. Each layer is relaxed in r²SCAN as a strained bulk crystal. Its band edges are those of a dielectric-dependent hybrid, which is PBE0 with its share of exact exchange set once to the inverse of the layer's electronic permittivity in r²SCAN. r²SCAN adds the shifts from a finer k-mesh and from spin–orbit coupling. The potentials at the atoms of an r²SCAN superlattice line up the two layers, whose middles are held while the interfaces relax, and the barriers are the mean of its two interfaces'."}, "check_against_measurements": {"summary": "The barrier for holes was compared with five measured junctions (Schafranek et al., 2011; Treske et al., 2015; Baniecki et al., 2017; Kim et al., 2019; Hoffmann et al., 2026), which are too few for a verdict. Two of the five are photoemission values that their authors think 0.3 and 0.4 eV too small, and two more junctions were left out since laboratories disagree. Its mean error was 0.58 eV in a value, more than the measured values' mean size of 0.34 eV, and 0.43 eV in a change between two junctions, which beats predicting no change (0.73 eV) only through one of the five. Two barriers calculated as 1.1 eV were measured as 0.16 and 0.30 eV, and one calculated as −0.54 eV as 0.15 eV. HSE06, which hadn't been chosen beforehand, did better on the same five, with 0.37 eV in a value and 0.16 eV in a change. The barrier for electrons did worse than predicting no change, with a mean error of 1.2 eV on six junctions, whose values were derived from valence offsets and gaps, or from tunnelling fits that their authors call underestimates (Kim et al., 2017 and 2019; Cho et al., 2021). Alloys and the gaps are unchecked.", "properties": {"barrier for holes": {"bar": "missed, with too few cases, an error in a change of 0.43 eV, against a bar of 0.35 and 0.73 for predicting no change, and an error in a value of 0.58 eV, against a bar of 0.17", "least_change_taken_as_resolved": "0.75 eV"}}, "failed": {"barrier for electrons": "an error in a change of 0.83 eV, against a bar of 0.13 and 0.27 for predicting no change"}}, "warnings": "An alloy is one small ordered cell, the interfaces are undoped, and the atoms don't vibrate. Whether a layer could be grown, or would relax its strain, separate or take another structure, is untested. Each bulk layer keeps a centre of inversion, so a ferroelectric is calculated unpolarised. The superlattice's free planes can polarise. In five junctions with a titanate, barring their moves in the plane changed the r²SCAN line-up by up to 0.05 eV. Relaxed in the DFT code's r²SCAN, eleven alloys' lattice constants lay from 0.1% below to 0.8% above the interpolated ones, so an alloy's strains can be out by that much. Two B cations in equal amounts are in rock-salt order, whose gap may be far from a random alloy's. The layers share an AO plane at one interface and a BO₂ plane at the other, and the barriers are the mean of the two. Those planes leave no charge even where the cations' valences differ, so any electron gas is left out.", "definitions": "The barrier for electrons is the second layer's conduction edge less the first's, and that for holes is the first's valence edge less the second's. Of the four methods, the last is the result, and the only one that the check against measurements speaks of. The substrate only sets the lattice in the plane. Strain is positive under tension, against a lattice that in an alloy is interpolated linearly between calculated ones.", "barriers_from_the_first_layer_into_the_second_eV": {"r²SCAN": {"electrons": -2.888, "holes": 0.116}, "HSE06": {"electrons": -3.029, "holes": 0.059}, "dielectric-dependent hybrid": {"electrons": -3.176, "holes": -0.273}, "that hybrid with spin–orbit coupling": {"electrons": -3.199, "holes": -0.273}}, "calculated_alignment": "straddling (type I)", "layers": [{"material": "CaZr₀.₇₅Sn₀.₂₅O₃", "is_an_ordered_model_of_an_alloy": true, "strains_along_the_cell_vectors_in_the_plane_percent": [-2.26, -2.26], "principal_strains_in_the_plane_percent": [-2.26, -2.26], "strain_along_the_growth_percent": 1.58, "mean_bonds_A": {"Zr–O": 2.08, "Sn–O": 2.053}, "mean_B_O_B_angles_degrees": {"in the plane": 144.3, "across the plane": 147.3}, "electronic_permittivity_r2scan": 4.14, "share_of_exact_exchange": 0.241, "orbitals_of_the_edges_r2scan": {"valence": {"O 2p": 0.986, "Zr 4p": 0.011}, "conduction": {"O 2s": 0.075, "O 2p": 0.098, "Zr 5s": 0.01, "Zr 4d": 0.571, "Sn 5s": 0.244}}, "gap_eV": {"r²SCAN": 4.838, "HSE06": 5.928, "dielectric-dependent hybrid": 6.592, "that hybrid with spin–orbit coupling": 6.589}, "structure_before_relaxing_A": {"symbols": ["O", "O", "O", "O", "O", "O", "O", "O", "O", "O", "O", "O", "Zr", "Zr", "Zr", "Sn", "Ca", "Ca", "Ca", "Ca"], "cell": [[5.524, 0.0, 0.0], [0.0, 5.524, 0.0], [0.0, 0.0, 8.103617]], "positions": [[1.2429, 1.5191, -0.202594], [4.0049, 1.2429, 0.202594], [1.5191, 4.2811, -0.202594], [4.2811, 4.0049, 0.202594], [0.276195, 0.0, 2.025904], [2.485805, 2.762, 2.025904], [1.2429, 1.5191, 4.254402], [4.0049, 1.2429, 3.849215], [1.5191, 4.2811, 4.254402], [4.2811, 4.0049, 3.849215], [-0.276195, 0.0, 6.077713], [3.038195, 2.762, 6.077713], [0.0, 0.0, 0.0], [2.762, 2.762, 0.0], [0.0, 0.0, 4.051808], [2.762, 2.762, 4.051808], [2.762, 0.0, 2.025904], [0.0, 2.762, 2.025904], [2.762, 0.0, 6.077713], [0.0, 2.762, 6.077713]]}, "structure_after_relaxing_A": {"symbols": ["O", "O", "O", "O", "O", "O", "O", "O", "O", "O", "O", "O", "Zr", "Zr", "Zr", "Sn", "Ca", "Ca", "Ca", "Ca"], "cell": [[5.524, 0.0, 0.0], [0.0, 5.524, 0.0], [0.015856, 0.025471, 8.119209]], "positions": [[1.064074, 1.734814, 7.670423], [3.813022, 1.055386, 0.456198], [1.726834, 4.494085, 7.663011], [4.475782, 3.814658, 0.448786], [0.561747, 0.210805, 2.033847], [2.203192, 2.96913, 2.044419], [1.109539, 1.693456, 4.514169], [3.837946, 1.111484, 3.620902], [1.70191, 4.437987, 4.498307], [4.430317, 3.856015, 3.60504], [4.978109, -0.185334, 6.085362], [3.336664, 2.580342, 6.07479], [0.0, 0.0, 0.0], [2.762, 2.762, 0.0], [0.007928, 0.012736, 4.059605], [2.769928, 2.774736, 4.059605], [2.822141, -0.259916, 2.056993], [-0.060495, 2.508869, 2.039322], [2.717714, 0.285388, 6.062216], [0.07635, 3.040602, 6.079887]]}}, {"material": "KTa₀.₂₅Nb₀.₇₅O₃", "is_an_ordered_model_of_an_alloy": true, "strains_along_the_cell_vectors_in_the_plane_percent": [-2.21, -2.21], "principal_strains_in_the_plane_percent": [-2.21, -2.21], "strain_along_the_growth_percent": 0.89, "mean_bonds_A": {"Ta–O": 1.973, "Nb–O": 1.974}, "mean_B_O_B_angles_degrees": {"in the plane": 180.0, "across the plane": 180.0}, "electronic_permittivity_r2scan": 5.43, "share_of_exact_exchange": 0.184, "orbitals_of_the_edges_r2scan": {"valence": {"O 2p": 0.999}, "conduction": {"Ta 5d": 0.012, "Nb 4d": 0.988}}, "gap_eV": {"r²SCAN": 2.067, "HSE06": 2.957, "dielectric-dependent hybrid": 3.143, "that hybrid with spin–orbit coupling": 3.118}, "structure_before_relaxing_A": {"symbols": ["O", "O", "O", "O", "O", "O", "O", "O", "O", "O", "O", "O", "Ta", "Nb", "Nb", "Nb", "K", "K", "K", "K"], "cell": [[5.524, 0.0, 0.0], [0.0, 5.524, 0.0], [0.0, 0.0, 8.096982]], "positions": [[1.2429, 1.5191, -0.202422], [4.0049, 1.2429, 0.202422], [1.5191, 4.2811, -0.202422], [4.2811, 4.0049, 0.202422], [0.276204, 0.0, 2.024245], [2.485796, 2.762, 2.024245], [1.2429, 1.5191, 4.250913], [4.0049, 1.2429, 3.846069], [1.5191, 4.2811, 4.250913], [4.2811, 4.0049, 3.846069], [-0.276204, 0.0, 6.072736], [3.038204, 2.762, 6.072736], [0.0, 0.0, 0.0], [2.762, 2.762, 0.0], [0.0, 0.0, 4.048491], [2.762, 2.762, 4.048491], [2.762, 0.0, 2.024245], [0.0, 2.762, 2.024245], [2.762, 0.0, 6.072736], [0.0, 2.762, 6.072736]]}, "structure_after_relaxing_A": {"symbols": ["O", "O", "O", "O", "O", "O", "O", "O", "O", "O", "O", "O", "Ta", "Nb", "Nb", "Nb", "K", "K", "K", "K"], "cell": [[5.524, 0.0, 0.0], [0.0, 5.524, 0.0], [-1.6e-05, -1.5e-05, 8.059906]], "positions": [[1.381105, 1.381789, 8.059885], [4.142201, 1.381126, 2.7e-05], [1.381783, 4.142859, 8.059879], [4.142879, 4.142196, 2.1e-05], [4e-05, 1e-06, 2.010601], [2.761947, 2.761992, 2.017287], [1.379913, 1.380607, 4.029972], [4.143381, 1.379917, 4.02993], [1.380603, 4.144068, 4.029976], [4.144071, 4.143378, 4.029933], [5.523944, -1.6e-05, 6.049305], [2.762037, 2.761993, 6.042619], [-0.0, 0.0, -0.0], [2.762, 2.762, -0.0], [-8e-06, -8e-06, 4.029953], [2.761992, 2.761992, 4.029953], [2.762004, -1.4e-05, 2.017676], [-1.6e-05, 2.761997, 2.017677], [2.76198, -1e-06, 6.04223], [0.0, 2.761988, 6.042229]]}}], "superlattice": {"thicknesses_A": {"CaZr₀.₇₅Sn₀.₂₅O₃": 22.3, "KTa₀.₂₅Nb₀.₇₅O₃": 26.2}, "atoms_held": [1, 3, 6, 8, 11, 14, 17, 20, 23, 26, 29, 31, 34, 36, 39, 42, 45, 48, 51, 53, 56, 59, 63, 66, 70, 73, 76, 79, 82, 85, 89, 92, 95, 98, 102, 105, 108, 111, 115, 118], "structure_before_relaxing_A": {"symbols": ["O", "O", "O", "O", "O", "O", "O", "O", "O", "O", "O", "O", "O", "O", "O", "O", "O", "O", "O", "O", "O", "O", "O", "O", "O", "O", "O", "O", "O", "O", "O", "O", "O", "Zr", "Zr", "Zr", "Zr", "Zr", "Zr", "Zr", "Zr", "Sn", "Sn", "Sn", "Ca", "Ca", "Ca", "Ca", "Ca", "Ca", "Ca", "Ca", "Ca", "Ca", "Ca", "O", "O", "O", "O", "O", "O", "O", "O", "O", "O", "O", "O", "O", "O", "O", "O", "O", "O", "O", "O", "O", "O", "O", "O", "O", "O", "O", "O", "O", "O", "O", "O", "O", "O", "O", "O", "O", "O", "O", "Ta", "Ta", "Ta", "Nb", "Nb", "Nb", "Nb", "Nb", "Nb", "Nb", "Nb", "Nb", "Nb", "K", "K", "K", "K", "K", "K", "K", "K", "K", "K", "K", "K", "K"], "cell": [[5.524, 0.0, 0.0], [0.0, 5.524, 0.0], [0.043552, 0.069996, 48.522519]], "positions": [[1.09177, 1.779339, 48.073733], [1.064074, 1.734814, 7.670423], [1.07993, 1.760285, 15.789632], [3.828878, 1.080857, 8.575407], [3.844734, 1.106328, 16.694616], [1.75453, 4.53861, 48.066321], [1.726834, 4.494085, 7.663011], [1.74269, 4.519556, 15.78222], [4.491638, 3.840129, 8.567995], [4.507494, 3.8656, 16.687204], [0.561747, 0.210805, 2.033847], [0.577603, 0.236276, 10.153056], [0.593459, 0.261747, 18.272265], [2.203192, 2.96913, 2.044419], [2.219048, 2.994601, 10.163628], [2.234904, 3.020072, 18.282837], [1.109539, 1.693456, 4.514169], [1.125395, 1.718927, 12.633378], [1.141251, 1.744398, 20.752587], [3.837946, 1.111484, 3.620902], [3.853802, 1.136955, 11.740111], [3.869658, 1.162426, 19.85932], [1.70191, 4.437987, 4.498307], [1.717766, 4.463458, 12.617516], [1.733622, 4.488929, 20.736725], [4.430317, 3.856015, 3.60504], [4.446173, 3.881486, 11.724249], [4.462029, 3.906957, 19.843458], [4.978109, 5.338666, 6.085362], [4.993965, 5.364137, 14.204571], [3.336664, 2.580342, 6.07479], [3.35252, 2.605813, 14.193999], [3.368376, 2.631284, 22.313208], [0.0, -0.0, -0.0], [0.015856, 0.025471, 8.119209], [0.031712, 0.050942, 16.238418], [2.777856, 2.787471, 8.119209], [2.793712, 2.812942, 16.238418], [0.007928, 0.012736, 4.059605], [0.023784, 0.038207, 12.178814], [0.03964, 0.063678, 20.298023], [2.769928, 2.774736, 4.059605], [2.785784, 2.800207, 12.178814], [2.80164, 2.825678, 20.298023], [2.822141, 5.264084, 2.056993], [2.837997, 5.289555, 10.176202], [2.853853, 5.315026, 18.295411], [5.463505, 2.508869, 2.039322], [5.479361, 2.53434, 10.158531], [5.495217, 2.559811, 18.27774], [2.717714, 0.285388, 6.062216], [2.73357, 0.310859, 14.181425], [0.07635, 3.040602, 6.079887], [0.092206, 3.066073, 14.199096], [0.108062, 3.091544, 22.318305], [1.424721, 1.451846, 24.34278], [1.424705, 1.451831, 32.402686], [1.424689, 1.451816, 40.462592], [4.185801, 1.451168, 24.342828], [4.185785, 1.451153, 32.402734], [4.185769, 1.451138, 40.46264], [4.142201, 1.381126, 2.7e-05], [1.425399, 4.212916, 24.342774], [1.425383, 4.212901, 32.40268], [1.425367, 4.212886, 40.462586], [4.186479, 4.212238, 24.342822], [4.186463, 4.212223, 32.402728], [4.186447, 4.212208, 40.462634], [4.142879, 4.142196, 2.1e-05], [0.04364, 0.070043, 26.353402], [0.043624, 0.070028, 34.413308], [0.043608, 0.070013, 42.473214], [2.805547, 2.832034, 26.360088], [2.805531, 2.832019, 34.419994], [2.805515, 2.832004, 42.4799], [1.423513, 1.450649, 28.372773], [1.423497, 1.450634, 36.432679], [1.423481, 1.450619, 44.492585], [4.186981, 1.449959, 28.372731], [4.186965, 1.449944, 36.432637], [4.186949, 1.449929, 44.492543], [1.424203, 4.21411, 28.372777], [1.424187, 4.214095, 36.432683], [1.424171, 4.21408, 44.492589], [4.187671, 4.21342, 28.372734], [4.187655, 4.213405, 36.43264], [4.187639, 4.21339, 44.492546], [0.04356, 0.070041, 22.3322], [0.043544, 0.070026, 30.392106], [0.043528, 0.070011, 38.452012], [0.043512, 0.069996, 46.511918], [2.805637, 2.832035, 30.38542], [2.805621, 2.83202, 38.445326], [2.805605, 2.832005, 46.505232], [0.0436, 0.070042, 24.342801], [0.043584, 0.070027, 32.402707], [0.043568, 0.070012, 40.462613], [2.8056, 2.832042, 24.342801], [2.805584, 2.832027, 32.402707], [2.805568, 2.832012, 40.462613], [2.762, 2.762, 0.0], [0.043592, 0.070034, 28.372754], [0.043576, 0.070019, 36.43266], [0.04356, 0.070004, 44.492566], [2.805592, 2.832034, 28.372754], [2.805576, 2.832019, 36.43266], [2.80556, 2.832004, 44.492566], [2.805604, 0.070028, 26.360477], [2.805588, 0.070013, 34.420383], [2.805572, 0.069998, 42.480289], [0.043584, 2.832039, 26.360478], [0.043568, 2.832024, 34.420384], [0.043552, 2.832009, 42.48029], [2.805596, 0.070056, 22.325125], [2.80558, 0.070041, 30.385031], [2.805564, 0.070026, 38.444937], [2.805548, 0.070011, 46.504843], [0.0436, 2.83203, 30.38503], [0.043584, 2.832015, 38.444936], [0.043568, 2.832, 46.504842]]}, "structure_after_relaxing_A": {"symbols": ["O", "O", "O", "O", "O", "O", "O", "O", "O", "O", "O", "O", "O", "O", "O", "O", "O", "O", "O", "O", "O", "O", "O", "O", "O", "O", "O", "O", "O", "O", "O", "O", "O", "Zr", "Zr", "Zr", "Zr", "Zr", "Zr", "Zr", "Zr", "Sn", "Sn", "Sn", "Ca", "Ca", "Ca", "Ca", "Ca", "Ca", "Ca", "Ca", "Ca", "Ca", "Ca", "O", "O", "O", "O", "O", "O", "O", "O", "O", "O", "O", "O", "O", "O", "O", "O", "O", "O", "O", "O", "O", "O", "O", "O", "O", "O", "O", "O", "O", "O", "O", "O", "O", "O", "O", "O", "O", "O", "O", "Ta", "Ta", "Ta", "Nb", "Nb", "Nb", "Nb", "Nb", "Nb", "Nb", "Nb", "Nb", "Nb", "K", "K", "K", "K", "K", "K", "K", "K", "K", "K", "K", "K", "K"], "cell": [[5.524, 0.0, 0.0], [0.0, 5.524, 0.0], [0.043552, 0.069996, 48.522519]], "positions": [[1.138841, 1.825522, 48.473368], [1.064074, 1.734814, 7.670423], [1.079772, 1.750447, 15.767718], [3.828878, 1.080857, 8.575407], [3.809628, 1.082188, 16.667929], [1.79093, 4.524165, 48.484177], [1.726834, 4.494085, 7.663011], [1.724456, 4.514146, 15.786081], [4.491638, 3.840129, 8.567995], [4.505486, 3.863437, 16.712461], [0.48091, 0.181032, 2.073017], [0.577603, 0.236276, 10.153056], [0.55074, 0.300485, 18.268711], [2.277347, 2.924288, 2.061609], [2.219048, 2.994601, 10.163628], [2.244862, 2.984363, 18.251062], [1.108504, 1.683635, 4.517317], [1.125395, 1.718927, 12.633378], [1.020614, 1.837023, 20.703766], [3.805711, 1.070721, 3.655178], [3.853802, 1.136955, 11.740111], [3.848195, 1.18598, 19.883886], [1.699443, 4.426006, 4.488876], [1.717766, 4.463458, 12.617516], [1.668836, 4.471713, 20.491655], [4.456369, 3.819764, 3.638362], [4.446173, 3.881486, 11.724249], [4.41289, 3.923291, 19.991295], [4.96616, 5.32871, 6.101649], [4.993965, 5.364137, 14.204571], [3.339705, 2.572663, 6.084653], [3.35252, 2.605813, 14.193999], [3.150291, 2.843155, 22.393723], [0.02106, -0.028203, 0.065624], [0.015856, 0.025471, 8.119209], [0.012214, 0.064625, 16.226304], [2.777856, 2.787471, 8.119209], [2.791932, 2.812337, 16.227426], [-0.014125, 0.008667, 4.093597], [0.023784, 0.038207, 12.178814], [0.052314, 0.080247, 20.265907], [2.78254, 2.763398, 4.078493], [2.785784, 2.800207, 12.178814], [2.736072, 2.802947, 20.268211], [2.781946, 5.268269, 2.038155], [2.837997, 5.289555, 10.176202], [2.815198, 5.316293, 18.304409], [5.488083, 2.536034, 2.020786], [5.479361, 2.53434, 10.158531], [5.483012, 2.608259, 18.343214], [2.709833, 0.281364, 6.05945], [2.73357, 0.310859, 14.181425], [0.077742, 3.036313, 6.080041], [0.092206, 3.066073, 14.199096], [0.032753, 3.058369, 22.34375], [1.244007, 1.637298, 24.137758], [1.424705, 1.451831, 32.402686], [1.430802, 1.46247, 40.451885], [4.036483, 1.304706, 24.458832], [4.185785, 1.451153, 32.402734], [4.184585, 1.462299, 40.464015], [3.863005, 1.211145, 0.416462], [1.521786, 4.304704, 24.268239], [1.425383, 4.212901, 32.40268], [1.432238, 4.216396, 40.451359], [4.340373, 4.065581, 24.466773], [4.186463, 4.212223, 32.402728], [4.184971, 4.214807, 40.46341], [4.348652, 3.891426, 0.425853], [0.130452, 0.090932, 26.368338], [0.043624, 0.070028, 34.413308], [0.065042, 0.080966, 42.447257], [2.751793, 2.813546, 26.369169], [2.805531, 2.832019, 34.419994], [2.78943, 2.845595, 42.490201], [1.442729, 1.440796, 28.414776], [1.423497, 1.450634, 36.432679], [1.437617, 1.468976, 44.515508], [4.205104, 1.45458, 28.367229], [4.186965, 1.449944, 36.432637], [4.197527, 1.481152, 44.447889], [1.427992, 4.20518, 28.404701], [1.424187, 4.214095, 36.432683], [1.425532, 4.221999, 44.517384], [4.192679, 4.218443, 28.350378], [4.187655, 4.213405, 36.43264], [4.178214, 4.240684, 44.450592], [-0.15014, -0.081051, 22.432439], [0.038315, 0.066201, 30.396652], [0.043528, 0.070011, 38.452012], [-0.032848, 0.083498, 46.456462], [2.822927, 2.833925, 30.390865], [2.805621, 2.83202, 38.445326], [2.915901, 2.834486, 46.569208], [0.039908, 0.137312, 24.354882], [0.043584, 0.070027, 32.402707], [0.045719, 0.076197, 40.489049], [2.850386, 2.884831, 24.331327], [2.805584, 2.832027, 32.402707], [2.805284, 2.838268, 40.424456], [2.703697, 2.749374, 0.008037], [0.059168, 0.070443, 28.386925], [0.043576, 0.070019, 36.43266], [0.051254, 0.099137, 44.535681], [2.812853, 2.828914, 28.373832], [2.805576, 2.832019, 36.43266], [2.823033, 2.860229, 44.435451], [2.820969, 0.057479, 26.408466], [2.805588, 0.070013, 34.420383], [2.810044, 0.085594, 42.471382], [0.062711, 2.838209, 26.406047], [0.043568, 2.832024, 34.420384], [0.049181, 2.846558, 42.471218], [2.780934, 0.176068, 22.336619], [2.812222, 0.068283, 30.393431], [2.805564, 0.070026, 38.444937], [2.811993, 0.114844, 46.453789], [0.048312, 2.831697, 30.39301], [0.043584, 2.832015, 38.444936], [0.044705, 2.878174, 46.448531]]}}, "run_times": ["r²SCAN relaxation of a strained layer in the DFT code, 4 runs (20 atoms): 26 to 75 s each on 16 vCPUs (AMD EPYC, Intel Xeon).", "r²SCAN bands and permittivity of a strained layer in the DFT code, 2 runs (20 atoms): 78 to 91 s each on 16 vCPUs (AMD EPYC, Intel Xeon).", "r²SCAN, HSE06, dielectric-dependent hybrid and spin–orbit levels of a strained layer in the DFT code, 2 runs (20 atoms): 208 to 214 s each on 16 vCPUs (Intel Xeon).", "r²SCAN relaxation of the superlattice (120 atoms): 173 s on 16 vCPUs (AMD EPYC)."]}